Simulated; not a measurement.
{"formula": "SrSeO4", "space_group": "P2_1/c", "property": "the gap and the moments in a hybrid functional", "method": {"name": "a hybrid functional, starting from the crystal as relaxed in r²SCAN", "program": "dft", "settings": {"hybrid": "r2SCAN0"}, "run_in": "r²SCAN0", "as_run": ["The DFT code calculated the crystal as relaxed in r²SCAN, with no atom moved, in r²SCAN0, which has 25% exact exchange at every range, with the rest of exchange and correlation from r²SCAN."], "in_general": "Bands and any moments are made self-consistent in the hybrid from the ground state's magnetic order, with atoms held and without spin–orbit coupling. The less a crystal screens, the more exact exchange it needs. In our tests against 125 nonmagnetic solids' measured gaps, HSE06 was mostly nearer where PBE0 gave under 5 eV, which averaged 0.5 too wide. PBE0 was nearer above. Beyond 6.5 eV both fell short. The DFT code gives the levels and the moments, and our own scripts find the band edges among them."}, "notes": ["The DFT code calculated the crystal as relaxed in r²SCAN, with no atom moved, in r²SCAN0, which has 25% exact exchange at every range, with the rest of exchange and correlation from r²SCAN."], "structure": {"cell": {"a": 6.871, "b": 7.355, "c": 8.665, "beta": 127.03}, "sites": [["Sr", "4e", 0.1787, 0.1567, 0.2795], ["Se", "4e", 0.3085, 0.665, 0.1935], ["O", "4e", 0.1165, 0.6621, 0.6148], ["O", "4e", 0.1913, 0.5047, 0.2469], ["O", "4e", 0.3287, 0.6099, 0.0194], ["O", "4e", 0.4108, 0.2152, 0.1241]], "relaxed_in": "r²SCAN", "starting_structure": "a measured one from the Crystallography Open Database"}, "values": {"band_gap_by_r²SCAN0_in_eV": 7.14}, "notes_on_the_results": {"notes": ["Band gap (r²SCAN0): 7.14 eV, indirect, from the zone-boundary point k = (0.5, 0, 0) to Γ. The least direct gap is 7.16 eV, at Γ. r²SCAN's own gap is 4.67 eV, and its least direct gap is 4.68 eV. Here k is in the reciprocal axes of the conventional cell."]}, "run_times": {"this_calculation": ["r²SCAN0 single point with band energies (24 atoms, 20 k-points, bands at 6 k-points): 50 s on 16 vCPUs (AMD EPYC)."]}}